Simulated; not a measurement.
{"formula": "Co2GaGe2", "space_group": "P-3m1", "property": "optical response and colour of a metal", "method": {"name": "r²SCAN", "program": "dft", "known_error": "In our tests on 21 metals, its reflectance near 633 nm missed the measured one by 4 percentage points in the median, but by 19 to 28 in copper, TiN and AuAl₂, and in an earlier test by 38 in VN."}, "notes": ["The spectrum is that of independent particles, without local fields or spin–orbit coupling. The free electrons' damping isn't calculated, but taken as 0.1 eV. The transitions between bands are smeared by 0.1 eV, and their lifetimes, which would smooth peaks and dips, are left out.", "A reflectance is a flat surface's at normal incidence, and the colour is that of its mirror reflection in daylight. They and ε are means over polarisations. The film is free-standing and has that mean ε, and the sunlight is AM1.5G. The sphere is far smaller than the wavelength, and a value for a range is a mean over photon energy.", "The lowest plasmon is taken as the first energy at which ε₁ rises through zero with an ε₂ under 2, or under 5 if that zero is sharp. The strongest peak of energy loss can lie far higher. Over 8 eV ε₁ often grazes zero, so the plasmon can be many eV wide, and another zero could have counted. Its energy hasn't been tested against measurement.", "The remaining notes are on the crystal's structure and ground state.", "r²SCAN puts the magnetic metals Cr, Fe and Co too low in energy beside many of their compounds, so one that has been made can seem unstable, most of all where that element is among its competing phases."], "values": {"unscreened_plasma_energy_of_free_electrons_eV": 3.99, "least_unscreened_plasma_energy_over_polarisations_eV": 3.1, "polarisation_of_plasmon_and_onset": "across c", "lowest_plasmon_eV": 19.42, "interband_onset_eV": null, "reflectance_percent": {"450 nm": 43, "550 nm": 46, "633 nm": 51, "650 nm": 51}, "permittivity_at_633_nm": {"ε1": 3.2, "ε2": 19}, "interband_ε2": {"0.5 eV": 28, "0.75 eV": 21, "1 eV": 16, "1.25 eV": 25, "1.5 eV": 23, "2 eV": 18, "3 eV": 10, "5 eV": 27}, "colour_CIELAB": {"L*": 74, "a*": 1, "b*": 5, "C*": 5}, "sunlight_absorbed_by_an_opaque_piece_percent": 49, "daylight_through_a_10_nm_film_percent": 27, "width_of_hyperbolic_range_eV": 0.0, "absorption_of_a_small_sphere_in_water_um2_per_um3": {"400 to 700 nm": 15, "700 to 1350 nm": 5.1}, "mean_interband_ε2_from_800_to_2500_nm": 22}, "structure": {"cell": {"a": 4.053, "c": 4.718}, "sites": [["Co", "2d", "1/3", "2/3", 0.1523], ["Ga", "1a", 0, 0, 0], ["Ge", "2d", "1/3", "2/3", 0.6518]], "relaxed_in": "r²SCAN", "starting_structure": "a calculated one from the Alexandria database"}, "ground_state": {"method": "r²SCAN", "program": "dft", "energy_above_hull_meV_per_atom": 50, "magnetic_order": "none"}, "notes_on_the_results": {"notes": ["The free electrons' plasma energy is 3.99 eV (4.4 across c and 3.1 along c). The plasmon is given for light polarised across c, where the crystal conducts best. That polarisation's ε₁ first rises through zero at 0.92 eV, but with an ε₂ of 16 that is too damped to count as a plasmon. The lowest zero that is sharp, or has little loss, is the plasmon at 19.42 eV.", "Up to 8 eV, the mean ε₂ of the transitions between bands has local peaks of 25 at 1.4 eV and 28 at 5.1 eV. For light polarised across c, the ε₂ of the transitions between bands is already over 1 at 0.3 eV, the lowest energy that is looked at, so no onset is given. A clear window, in which it stays under 1 just above the plasmon, is looked for only where the plasmon lies under 5 eV.", "Between 0.5 and 5 eV, a small sphere of it in water absorbs with its most prominent peak at 3.17 eV, where its cross-section for each volume is 22 μm² per μm³ and ε is 2.2 + 9.1i for the polarisation that absorbs most. The sphere's plasmon needs ε₁ near −3.5 and a small ε₂.", "From 0.77 eV to 0.91 eV, ε₁ is negative for one polarisation and positive for another, and that is the widest of several such stretches. But to count as hyperbolic it has to be larger in size than ε₂ in both, and no such range is 0.05 eV wide. Within that stretch it comes nearest at 0.86 eV, where ε is −5.0 + 18i across c and 5.6 + 20i along c."]}, "run_times": {"this_property": ["r²SCAN single point with independent-particle optics (5 atoms, 972 k-points, 32 empty bands): 11 min on 4 vCPUs (AMD EPYC)."]}}